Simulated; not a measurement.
{"material": "amorphous Ta₅₈Y₃₄Zr₈ oxide", "family": "amorphous high-κ oxides", "design": {"base": "Ta", "second": "Zr", "second_percent": 8, "third": "Y", "third_percent": 34, "fourth": null, "fourth_percent": 0, "nitrogen": 0}, "nominal_atomic_percent": {"O": 67.95, "Ta": 18.59, "Y": 10.9, "Zr": 2.56}, "method": "The learned potential PET-MAD-S 1.6 cooled 6 melts of about 102 atoms (starting temperature 4300 to 4500 K) at 94 to 99 K/ps, with its pressure corrected to DFT's, to 45% of their starting temperature, and then to 300 K in a few ps. r²SCAN+rVV10 then relaxed each glass's atoms and volume at 0 K. Springs kept the hot anions from pairing. So fast a quench leaves more disorder than a real glass has, and the composition may really crystallise or unmix. VASP then calculated the cells in r²SCAN+rVV10 at one k-point, without spin. A cell counts as relaxed if no force is over 0.15 eV/Å. A learned potential proposes how the ions follow a strain or a field, and directions in which it slides are pinned. That can leave one cell's modulus a fifth too high. The moduli are Voigt's averages, an upper bound. Neighbours are counted within 1.32 times the cation's usual distance to its three nearest anions, and their means are over the cations. The mean bond length averages each kind of bond's median. The formation energy is from the elements' crystals and molecules, whose runs had their own cutoff and k-meshes, with no correction. The electrons' responses are plain r²SCAN's. The spectrum is of independent electrons on a finer mesh, with the empty bands raised by HSE06's shift. Tauc's line is fitted where α is 30,000 to 200,000 per cm, and no gap is given where it ends well below the cells' lowest transitions. The index is at 633 nm, from ε∞ in a finite field, with that spectrum's dispersion.", "check_against_measurements": {"summary": "Against measurements on dense films and bulk glasses of oxides and oxynitrides, this method's mean error, and its root-mean-square error in a change, were: density 1% low and 5% (45 cases); Young's modulus 18% low and 21% (29 cases); index 1% high and 3% (34 cases); dielectric constant κ 3% low and 37% (76 cases); Tauc gap 13% low and 23% (31 cases, and 1 with no value). Over amorphous materials of all sorts, they were 1% high and 2% for 50 bond lengths, and 1% high and 13% for 53 coordination numbers. No formation energy or thermal conductivity was compared.", "properties": {"density": {"bar": "met", "least_change_taken_as_resolved": "12%"}, "Young's modulus": {"bar": "missed, with an error in a change of 21% (23% among films), against a bar of 11% and 64% for predicting no change", "least_change_taken_as_resolved": "26%"}, "refractive index": {"bar": "missed, with an error in a change of 4.1% among films, against a bar of 3.5% and 19% for predicting no change", "least_change_taken_as_resolved": "7%"}, "dielectric constant κ": {"bar": "missed, with an error in a change of 37% (45% among films), against a bar of 15% and 90% for predicting no change", "least_change_taken_as_resolved": "57%"}, "Tauc gap": {"bar": "missed, with an error in a change of 23%, against a bar of 9% and 39% for predicting no change", "least_change_taken_as_resolved": "26%"}, "mean bond length": {"bar": "missed, with an error in a change of 2.7% among films, against a bar of 2% and 22% for predicting no change", "least_change_taken_as_resolved": "4%"}, "mean coordination number": {"bar": "missed, with an error in a change of 13% (15% among films), against a bar of 10% and 69% for predicting no change", "least_change_taken_as_resolved": "17%"}}}, "density_g_per_cm3": {"mean": 7.089, "standard_error": 0.105, "cells": 6}, "youngs_modulus_gpa": {"mean": 110.698, "standard_error": 7.702, "cells": 5}, "refractive_index": {"mean": 2.073, "standard_error": 0.021, "cells": 4}, "static_dielectric_constant": {"mean": 19.269, "standard_error": 1.938, "cells": 4}, "tauc_gap_ev": {"mean": 4.891, "standard_error": 0.049, "cells": 4}, "mean_coordination": {"mean": 6.255, "standard_error": 0.082, "cells": 6}, "mean_bond_length_angstrom": {"mean": 2.117, "standard_error": 0.005, "cells": 6}, "formation_energy_ev_per_atom": {"mean": -3.368, "standard_error": 0.006, "cells": 6}, "reuss_lower_bound_on_youngs_modulus_gpa": 98.983, "neighbours": {"O": {"Ta": {"number": 1.603, "median_distance_angstrom": 1.979}, "Y": {"number": 1.099, "median_distance_angstrom": 2.318}, "Zr": {"number": 0.245, "median_distance_angstrom": 2.117}}, "Ta": {"O": {"number": 5.851, "median_distance_angstrom": 1.979}}, "Y": {"O": {"number": 6.924, "median_distance_angstrom": 2.318}}, "Zr": {"O": {"number": 6.375, "median_distance_angstrom": 2.117}}}, "spectrum": {"note": "Near and below the gap it includes the defect states that so fast a quench leaves.", "photon_energy_ev": [3.9, 4.4, 4.9, 5.4, 5.9, 6.4, 6.9, 7.4, 7.9], "epsilon_2": [0.0, 0.0, 0.046, 0.5, 1.818, 3.584, 4.857, 5.106, 4.94]}, "notes_on_the_results": {"remarks": ["Cell 4 gave no elastic constants. They came out unstable, which this method's noise can cause.", "HSE06's highest filled and lowest empty levels at Γ, which may be a defect's, lie 4.89, 4.61, 4.80, 4.77 eV apart in the cells. It puts the six levels on each side of the gap 1.08 eV further apart, on average, than r²SCAN does.", "Tauc's line is fitted to the cells' mean r²SCAN spectrum of independent electrons, raised by that much, where α is 30,000 to 200,000 cm⁻¹. α first reaches 10,000 cm⁻¹ at 5.05 eV and 100,000 cm⁻¹ at 5.65 eV.", "The cells' own indices are 2.098, 2.118, 2.027, 2.050, and those cells' mean density is 7.044 g/cm³."]}, "run_times": ["melt and quench on the learned potential PET-MAD-S 1.6 (with VASP's single points, to correct its pressure), 6 runs (100 to 103 atoms): 3,858 to 5,654 s each on 4 vCPUs (AMD EPYC, Intel Xeon).", "r²SCAN+rVV10 relaxation in VASP, 6 runs (100 to 103 atoms): 362 to 1,692 s each on 16 vCPUs (AMD EPYC, Intel Xeon).", "r²SCAN response to a field in VASP, 4 runs (100 to 103 atoms): 1,050 to 1,926 s each on 16 vCPUs (AMD EPYC, Intel Xeon).", "r²SCAN+rVV10 force constants in VASP, 4 runs (100 to 103 atoms): 564 to 855 s each on 16 vCPUs (AMD EPYC, Intel Xeon).", "r²SCAN+rVV10 elastic constants in VASP, 5 runs (100 to 103 atoms): 796 to 1,437 s each on 16 vCPUs (AMD EPYC, Intel Xeon).", "HSE06 levels in VASP, 4 runs (100 to 103 atoms): 314 to 506 s each on 16 vCPUs (AMD EPYC, Intel Xeon).", "r²SCAN optical spectrum in VASP, 4 runs (100 to 103 atoms): 748 to 1,110 s each on 16 vCPUs (AMD EPYC, Intel Xeon).", "r²SCAN+rVV10 elastic constants in VASP, with no result: 1,263 s on 16 vCPUs (AMD EPYC)."]}